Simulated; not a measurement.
{"formula": "Cr2(SO4)3", "space_group": "R-3", "property": "Bader charges", "method": {"name": "r²SCAN+U (U = 1 eV on Cr), with Bader's analysis of the density", "program": "our DFT code", "known_error": "In our tests on over 100 crystals, our DFT code's and VASP's mean charges of an element differed by 0.01 e in the median, and by about 0.3 e at most, in perchlorates, where our DFT code's match a calculation with all the electrons."}, "notes": ["A Bader charge is not an oxidation state: in a salt it's usually smaller, and in an alloy it also counts how the atoms share the space.", "Our own script averages the atoms' charges, and gives any maximum of the density on a bond between two like atoms of a non-metal or metalloid to those atoms.", "The remaining notes are on the crystal's structure and ground state.", "In our tests on oxides, the gap in r²SCAN with a U missed measured ones by 0.5 eV on average, and was about as often too wide as too narrow.", "r²SCAN+U can choose the wrong magnetic order, or give one to a crystal that really has none."], "structure": {"cell": {"a": 8.139, "c": 22.098}, "sites": [["Cr", "6c", 0, 0, 0.1439], ["Cr", "6c", 0, 0, 0.3484], ["S", "18f", 0.0023, 0.2907, 0.7493], ["O", "18f", 0.0086, 0.8022, 0.1926], ["O", "18f", 0.0373, 0.2071, 0.0889], ["O", "18f", 0.0865, 0.2268, 0.7018], ["O", "18f", 0.0869, 0.2293, 0.4]], "relaxed_in": "r²SCAN+U (U = 1 eV on Cr)", "starting_structure": "a measured one from the Crystallography Open Database"}, "values": {"mean_charges_e": {"Cr": 2.03, "S": 4.15, "O": -1.38}, "mean_basin_volumes_Å3": {"Cr": 7.7, "S": 3.4, "O": 14.8}}, "ground_state": {"method": "r²SCAN+U", "program": "our DFT code", "energy_above_hull_meV_per_atom": 0, "magnetic_order": "antiferromagnetic"}, "notes_on_the_results": {"notes": ["The basins leave out 4% of the cell, where the density is under 0.001 electrons per bohr³."]}, "run_times": {"this_property": ["Our DFT code, r²SCAN+U single point with Bader charges (34 atoms, 98 k-points, spin-polarised): 49 s on 16 vCPUs (AMD EPYC)."]}}